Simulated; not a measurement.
{"formula": "ThMn4Al8", "space_group": "I4/mmm", "property": "phonon-limited electrical resistivity", "method": {"name": "An attempt at harmonic phonons and their coupling to each spin's electrons by linear response in PBEsol, without spin–orbit coupling, and then at the Boltzmann equation with the spins held as they came out, whose result our own script scales to the converged plasma energies", "program": "dft"}, "notes": ["Magnons and disorder of the spins are left out. They add to the resistivity and mix the two spins' currents, the more so the nearer the ordering temperature is, which isn't calculated here. Spin–orbit coupling, which mixes the spins, is left out too, and may matter with Th.", "These numbers are for spins that are held in order, which can itself make directions differ. If the real crystal orders only below 300 K, or not at all, then at 300 K its current isn't polarised, and any disordered moments may scatter more than the phonons do.", "It's in PBEsol since we don't run r²SCAN's linear response on magnets.", "The remaining notes are on the crystal's structure and ground state.", "A non-collinear magnetic order, of which none was calculated, may be lower.", "r²SCAN can give a metal moments that are too large, or that the real one lacks, and can choose the wrong order."], "caution": "Some of these results are doubtful; see the notes after them.", "values": {"resistivity_300K_microohm_cm": null}, "structure": {"cell": {"a": 9, "c": 5.128}, "sites": [["Th", "2a", 0, 0, 0], ["Mn", "8f", 0.25, 0.25, 0.25], ["Al", "8i", 0.3463, 0, 0], ["Al", "8j", 0.2747, 0.5, 0]], "relaxed_in": "r²SCAN", "starting_structure": "a calculated one from the Materials Project"}, "ground_state": {"method": "r²SCAN", "program": "dft", "energy_above_hull_meV_per_atom": 0, "magnetic_order": "antiferromagnetic"}, "notes_on_the_results": {"notes": ["No value is given. PBEsol loses or turns 55% of its moments, so the response would be of another state than the ground state's. Either state may be the real one.", "The run's numbers follow all the same. They may be far off.", "The DFT code relaxed the crystal again in PBEsol, starting from the ground state's magnetic order, where its volume is 6.8% smaller. The moments within its atoms' spheres are 55% below the ground state's. Linear response gave its harmonic phonons and their coupling to each spin's electrons, on a mesh that stands for a supercell 12 Å wide.", "With the spins held as they came out, the Boltzmann equation gives a perfect crystal 112 μΩ cm from phonons at 300 K, as the inverse of its mean conductivity. It is 117 in the plane of a and b, and 104 along c. The mean free path, weighted by the current, is 3.07 nm.", "Carriers, in PBEsol: those of each spin have a plasma energy of 1.58 eV and 0.37 states per eV per atom, with λ = 0.57 and λ_tr = 0.54. λ_tr counts each collision by how much it turns the current.", "The two spins conduct alike along every direction, so the current isn't polarised.", "By Drude's formula, the resistivity is scaled from the plasma energies on the Fermi surface's mesh to the converged ones. On half as many points along each axis of that mesh, it differs by up to 3%. For a spin that carries much of the current, the density of states on the mesh for the Fermi surface is 4% below the converged one, so λ is probably about as much too low. The phonons' own mesh wasn't refined. At q = (0.5, 0, 0), q = (0.5, 0, 0.5), q = (0.5, 0.5, 0) and q = (0.5, 0.5, 0.5) in the reciprocal axes of the cell that is given, where a distortion would double the magnetic cell, the phonons are merely interpolated, so an instability there could be missed."], "on_the_method": {"known_error": "It leaves out magnons and disorder of the spins, and in our tests it gave 0.24 to 0.79 times the measured resistivities of seven magnets that are ordered at 300 K, and Fe's current a polarisation of 21%, against 77% measured in a film (arXiv:2412.20531). Those runs had passed the checks that this one failed."}}, "run_times": {"this_property": ["PBEsol single point (26 atoms, 24 k-points, spin-polarised): 16 s on 4 vCPUs (AMD EPYC).", "PBEsol single point (26 atoms, 250 k-points, spin-polarised): 17 s on 16 vCPUs (AMD EPYC).", "PBEsol relaxation (26 atoms, 80 k-points, spin-polarised, 7 steps): 25 s on 16 vCPUs (AMD EPYC).", "PBEsol DFPT electron–phonon coupling with its ground state and Boltzmann resistivity (26 atoms, 108 k-points, 4-point q-mesh, 2,048-point fine k- and q-mesh, spin-polarised): 43 min on 60 vCPUs (AMD EPYC).", "Together these used 43 vCPU-hours."]}}